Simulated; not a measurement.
{"material": "amorphous SiO₂/largely crystalline HfO₂ with an oxide layer of 75% Sr and 25% Nb", "family": "dipole layers between amorphous silica and largely crystalline hafnia", "design": {"dopant": "Nb", "codopant": "Sr", "share": 75}, "added_cations_1e14_per_cm2": {"Nb": 1.81, "Sr": 5.44}, "method": "Learned potentials made this structure. NEP89 quenched the two films, and PET-MAD relaxed them, and then, with every mass set to 25 u, melted the middle of the stack at 5000 K, held it at 3200 K for 4.5 ps, cooled it to 1400 K in 9 ps and then to 100 K, and relaxed it. r²SCAN at 500 eV (PAW, Γ point, dipole correction) then relaxed it for up to 12 steps, towards 0.12 eV/Å. Atoms tagged 0 stayed where the potentials put them, and those tagged 2 moved as one body. The undoped stacks' and crystalline oxides' values were calculated beforehand in the DFT code, with the same PAW files. A threshold shift is the vacuum step of a blank, which is the same stack with a layer of HfO₂, less this stack's.", "check_against_measurements": "This method missed its check: for six elements, differences between mean shifts were 0.32 V off, where 0.25 was allowed and predicting no change gives 0.44. That supports a large change's direction, and not its size. The other quantities are unchecked. No measured shift was compared for Nb. Measured with Sr alone, in other stacks: the most negative of five caps of unknown dose (Kirsch et al., Applied Physics Letters, 2008), whose shifts were 0.25 to 0.6 V in size (Sivasubramani et al., VLSI Symposium 2007).", "limits": "There is no silicon channel, gate metal or fixed charge, and the layer was put at the interface by hand. The potentials have no explicit long-range electrostatics. PET-MAD's energies favour large dipoles more than r²SCAN's do, so it probably exaggerates differences between layers. The slab's free faces can set its gap. The melt's height is fixed by an assumed volume for each oxide, which the added thickness mostly repeats.", "note": "This is one small glass. Its step scatters from glass to glass by 0.6 to 1.2 V, depending on the layer, so only the mean of many is a prediction. A state's shares are as the DFT code divides it among the atoms, and another division would give other shares.", "zero_of_the_shifts": "The blank only adds HfO₂ to HfO₂, which should shift nothing, yet its vacuum step lies 0.26 ± 0.05 V from that of the stack with no layer, for an unknown cause. So the zero of these shifts is unsure by about that much, and those from the blank were mostly more negative than the measured ones.", "threshold_shift_of_all_cells_V": {"mean": -0.974, "standard_error": 0.083, "cells": 128, "mean_from_the_stack_with_no_layer": -0.709}, "r2SCAN": {"vacuum_step_hafnia_less_silica_eV": -0.43, "slab_gap_eV": 3.606, "highest_filled_state_shares": {"O": 0.95, "Si": 0.0, "Hf": 0.04, "Sr": 0.0, "Nb": 0.0}, "lowest_empty_state_shares": {"O": 0.34, "Si": 0.01, "Hf": 0.03, "Sr": 0.01, "Nb": 0.61}, "threshold_shift_V": -1.141, "largest_force_left_eV_per_angstrom": 0.119, "dopants": {"Nb": {"effective_coordination_number": 4.38, "oxygen_bond_angstrom": 1.904, "share_of_its_oxygens_on_Si": 0.3, "share_of_its_oxygens_on_Hf": 0.6}, "Sr": {"effective_coordination_number": 4.79, "oxygen_bond_angstrom": 2.474, "share_of_its_oxygens_on_Si": 0.52, "share_of_its_oxygens_on_Hf": 0.44}}, "Si_O_Si_bridges": 42, "oxygens_on_one_Si": 12, "O_O_bonds": 0}, "structure_from_the_learned_potentials": {"cell_angstrom": [10.5, 10.5, 29.0], "elements": "O Si Si O O Si Si O O Si O O O O O O Si Si O O O O O Si O O O O O Si O O Si Si Si O O O O O Si O Si O O Si O Si O O O O O O Si Si Si O Si O Si O O O O O Si Si Si O O O O O O O Hf O O Hf Hf O Hf O Hf O O Hf O O O Hf O O Hf O Hf O O Hf O O O O Hf O O O Hf Hf O O O Hf O Hf O Hf O O O Hf O Hf O Hf O O O Hf O O Hf O O Hf O Hf O O O Hf O O Sr Sr Sr O O O O O O O O Sr O O Sr Nb Nb Sr O", "tags": "0111011010010010000011001111000001011000110100110100011000110100110110001221211212112121121222211112112222122112222121112112211212111221221121221111111111111111111", "positions_angstrom": [[3.617, 1.126, 7.311], [10.144, 3.875, 11.645], [7.367, 2.155, 11.003], [7.972, 0.956, 10.086], [2.63, 7.328, 5.484], [7.009, 6.72, 11.721], [1.303, 1.584, 10.692], [6.095, 4.151, 5.721], [7.288, 8.232, 11.961], [1.507, 3.139, 6.107], [9.418, 0.23, 5.938], [1.909, 8.261, 9.913], [2.141, 4.634, 5.868], [0.182, 6.115, 5.93], [6.198, 2.943, 10.105], [10.441, 2.784, 5.774], [6.279, 2.517, 5.911], [1.749, 6.162, 6.26], [7.219, 9.412, 6.79], [8.988, 1.961, 7.861], [0.108, 1.31, 9.68], [8.694, 3.066, 11.418], [2.459, 2.173, 5.21], [8.832, 9.543, 6.89], [6.887, 5.871, 13.183], [1.256, 8.565, 12.657], [10.228, 7.394, 10.89], [9.304, 4.66, 17.988], [9.32, 8.074, 6.494], [2.61, 7.685, 8.58], [4.846, 8.746, 6.251], [6.202, 2.205, 7.51], [6.778, 5.261, 6.712], [8.917, 7.792, 16.047], [9.443, 6.507, 6.866], [1.018, 2.953, 11.528], [6.682, 1.726, 12.369], [1.699, 2.822, 7.702], [9.465, 6.393, 8.497], [7.808, 2.2, 5.46], [6.42, 6.496, 14.673], [5.575, 6.434, 10.89], [3.26, 8.761, 6.027], [10.339, 4.824, 10.351], [5.09, 1.649, 5.195], [9.194, 1.832, 6.236], [2.717, 1.806, 9.872], [1.292, 7.644, 11.284], [9.324, 9.931, 8.389], [8.07, 5.934, 10.778], [3.969, 6.852, 8.893], [2.619, 8.9, 7.505], [6.53, 4.688, 8.211], [2.033, 6.317, 11.786], [1.044, 10.125, 13.118], [3.077, 2.262, 8.338], [6.088, 8.315, 7.157], [6.265, 6.781, 6.667], [9.511, 6.191, 10.089], [10.028, 4.504, 13.101], [3.602, 1.123, 5.68], [1.314, 0.371, 11.704], [8.343, 5.433, 6.367], [1.749, 6.509, 7.868], [7.739, 6.646, 15.7], [5.645, 5.17, 15.32], [5.746, 3.326, 8.588], [9.21, 0.894, 9.044], [5.004, 7.692, 9.928], [5.972, 8.356, 8.79], [3.092, 10.142, 5.177], [4.138, 3.494, 8.438], [4.444, 8.826, 10.856], [0.358, 7.881, 21.799], [0.406, 9.633, 23.754], [6.819, 9.618, 20.171], [1.772, 9.631, 22.279], [2.2, 0.22, 14.079], [0.322, 1.544, 15.704], [7.021, 2.624, 22.298], [5.349, 7.839, 19.734], [5.61, 0.879, 21.809], [5.441, 4.378, 19.664], [9.504, 9.593, 19.764], [9.613, 4.375, 23.39], [1.505, 7.873, 18.231], [8.465, 9.628, 23.819], [0.035, 4.374, 19.596], [6.644, 4.633, 18.094], [8.132, 4.374, 22.011], [6.696, 2.595, 20.081], [7.021, 6.125, 22.297], [3.208, 9.629, 23.814], [8.467, 6.128, 23.819], [1.772, 2.63, 22.277], [4.29, 9.599, 19.944], [2.745, 6.153, 18.436], [9.438, 6.23, 19.924], [3.182, 2.703, 16.19], [7.024, 9.626, 22.293], [1.505, 9.673, 20.125], [9.352, 0.447, 17.587], [5.651, 2.624, 23.77], [5.605, 4.374, 21.811], [1.771, 6.131, 22.279], [2.887, 7.881, 21.995], [1.493, 6.158, 20.129], [8.135, 7.876, 22.006], [9.611, 7.877, 23.389], [2.851, 2.7, 18.544], [6.701, 7.903, 18.182], [5.607, 7.87, 21.811], [8.466, 2.624, 23.823], [9.613, 0.878, 23.388], [5.652, 6.123, 23.77], [0.158, 7.85, 19.703], [0.355, 4.38, 21.798], [5.441, 0.903, 19.686], [1.512, 0.959, 18.027], [9.175, 7.729, 17.715], [0.408, 2.63, 23.755], [7.978, 9.557, 18.434], [3.967, 0.926, 18.242], [4.354, 4.378, 23.392], [5.65, 9.627, 23.76], [7.972, 6.075, 18.478], [2.738, 5.908, 16.207], [2.889, 0.879, 21.993], [1.544, 2.534, 20.132], [4.354, 7.877, 23.392], [2.98, 9.754, 16.473], [4.211, 6.086, 19.878], [0.151, 0.899, 19.599], [2.885, 4.383, 21.995], [0.407, 6.128, 23.756], [2.204, 0.956, 15.929], [0.36, 0.884, 21.797], [4.355, 0.877, 23.39], [4.23, 2.729, 19.956], [1.556, 4.374, 18.279], [8.138, 0.877, 22.003], [2.817, 9.586, 18.516], [3.208, 2.63, 23.806], [3.208, 6.131, 23.811], [3.562, 4.671, 11.47], [7.84, 3.568, 13.78], [7.959, 2.632, 17.855], [4.025, 7.874, 18.111], [10.21, 7.64, 15.207], [8.048, 1.729, 15.347], [6.6, 0.468, 18.007], [5.61, 7.844, 14.514], [8.158, 9.278, 15.986], [6.762, 6.138, 20.176], [4.054, 4.397, 17.933], [5.745, 9.797, 12.486], [9.577, 2.547, 19.627], [3.298, 4.458, 13.96], [1.145, 6.178, 14.144], [3.83, 4.534, 15.706], [9.316, 0.472, 15.569], [5.335, 9.174, 16.431], [10.08, 10.353, 13.836]]}, "structure_after_r2SCAN": {"cell_angstrom": [10.5, 10.5, 29.0], "elements": "O Si Si O O Si Si O O Si O O O O O O Si Si O O O O O Si O O O O O Si O O Si Si Si O O O O O Si O Si O O Si O Si O O O O O O Si Si Si O Si O Si O O O O O Si Si Si O O O O O O O Hf O O Hf Hf O Hf O Hf O O Hf O O O Hf O O Hf O Hf O O Hf O O O O Hf O O O Hf Hf O O O Hf O Hf O Hf O O O Hf O Hf O Hf O O O Hf O O Hf O O Hf O Hf O O O Hf O O Sr Sr Sr O O O O O O O O Sr O O Sr Nb Nb Sr O", "tags": "0111011010010010000011001111000001011000110100110100011000110100110110001221211212112121121222211112112222122112222121112112211212111221221121221111111111111111111", "positions_angstrom": [[3.617, 1.126, 7.311], [10.175, 3.764, 11.609], [7.352, 2.134, 11.003], [7.938, 0.947, 10.061], [2.63, 7.328, 5.484], [7.093, 6.669, 11.611], [1.322, 1.482, 10.667], [6.095, 4.151, 5.721], [7.344, 8.192, 11.818], [1.507, 3.139, 6.107], [9.418, 0.23, 5.938], [1.914, 8.235, 9.905], [2.141, 4.634, 5.868], [0.182, 6.115, 5.93], [6.183, 2.954, 10.113], [10.441, 2.784, 5.774], [6.279, 2.517, 5.911], [1.749, 6.162, 6.26], [7.219, 9.412, 6.79], [8.988, 1.961, 7.861], [0.1, 1.285, 9.675], [8.691, 3.01, 11.418], [2.459, 2.173, 5.21], [8.832, 9.543, 6.89], [7.02, 5.798, 13.041], [1.473, 8.386, 12.61], [10.343, 7.197, 10.925], [9.645, 4.48, 17.771], [9.32, 8.074, 6.494], [2.61, 7.685, 8.58], [4.846, 8.746, 6.251], [6.202, 2.205, 7.51], [6.778, 5.261, 6.712], [9.18, 7.65, 15.842], [9.443, 6.507, 6.866], [0.999, 2.783, 11.577], [6.657, 1.701, 12.361], [1.699, 2.822, 7.702], [9.465, 6.393, 8.497], [7.808, 2.2, 5.46], [6.629, 6.386, 14.551], [5.647, 6.38, 10.805], [3.26, 8.761, 6.027], [10.37, 4.659, 10.269], [5.09, 1.649, 5.195], [9.194, 1.832, 6.236], [2.729, 1.785, 9.855], [1.415, 7.478, 11.25], [9.324, 9.931, 8.389], [8.131, 5.841, 10.696], [3.969, 6.852, 8.893], [2.619, 8.9, 7.505], [6.53, 4.688, 8.211], [2.192, 6.137, 11.644], [1.257, 9.956, 12.99], [3.077, 2.262, 8.338], [6.088, 8.315, 7.157], [6.265, 6.781, 6.667], [9.589, 6.068, 10.062], [10.086, 4.435, 13.046], [3.602, 1.123, 5.68], [1.421, 0.183, 11.552], [8.343, 5.433, 6.367], [1.749, 6.509, 7.868], [7.998, 6.502, 15.504], [5.91, 5.021, 15.17], [5.746, 3.326, 8.588], [9.196, 0.889, 9.044], [5.024, 7.66, 9.92], [5.972, 8.356, 8.79], [3.092, 10.142, 5.177], [4.138, 3.494, 8.438], [4.454, 8.748, 10.891], [0.691, 7.68, 21.581], [0.739, 9.431, 23.536], [7.141, 9.418, 19.961], [2.105, 9.43, 22.061], [2.446, 0.084, 13.88], [0.586, 1.412, 15.517], [7.354, 2.423, 22.079], [5.67, 7.639, 19.522], [5.943, 0.678, 21.591], [5.773, 4.181, 19.45], [9.83, 9.389, 19.57], [9.946, 4.174, 23.171], [1.819, 7.674, 18.021], [8.798, 9.427, 23.601], [0.367, 4.187, 19.384], [6.974, 4.446, 17.87], [8.465, 4.173, 21.792], [7.029, 2.405, 19.863], [7.354, 5.924, 22.079], [3.541, 9.428, 23.595], [8.8, 5.927, 23.601], [2.105, 2.429, 22.058], [4.612, 9.404, 19.714], [3.066, 5.963, 18.238], [9.758, 6.044, 19.714], [3.49, 2.502, 15.983], [7.357, 9.425, 22.075], [1.833, 9.48, 19.904], [9.674, 0.264, 17.41], [5.984, 2.423, 23.552], [5.938, 4.172, 21.593], [2.104, 5.93, 22.061], [3.22, 7.68, 21.777], [1.813, 5.957, 19.909], [8.469, 7.675, 21.788], [9.944, 7.676, 23.171], [3.181, 2.493, 18.339], [7.017, 7.723, 17.975], [5.94, 7.668, 21.592], [8.799, 2.423, 23.604], [9.946, 0.676, 23.17], [5.985, 5.921, 23.552], [0.479, 7.656, 19.503], [0.689, 4.178, 21.579], [5.758, 0.715, 19.48], [1.83, 0.766, 17.811], [9.478, 7.552, 17.494], [0.741, 2.429, 23.536], [8.298, 9.368, 18.253], [4.307, 0.723, 18.012], [4.687, 4.177, 23.173], [5.984, 9.425, 23.542], [8.299, 5.889, 18.266], [3.006, 5.715, 16.035], [3.222, 0.677, 21.775], [1.884, 2.316, 19.916], [4.687, 7.676, 23.173], [3.263, 9.581, 16.248], [4.536, 5.884, 19.663], [0.479, 0.701, 19.402], [3.218, 4.182, 21.777], [0.74, 5.927, 23.537], [2.467, 0.789, 15.746], [0.693, 0.683, 21.579], [4.689, 0.676, 23.172], [4.561, 2.531, 19.741], [1.888, 4.165, 18.076], [8.471, 0.675, 21.784], [3.13, 9.379, 18.298], [3.542, 2.428, 23.588], [3.542, 5.93, 23.592], [3.837, 4.575, 11.344], [7.923, 3.519, 13.798], [8.291, 2.45, 17.696], [4.341, 7.681, 17.896], [10.468, 7.506, 14.998], [8.296, 1.582, 15.196], [6.938, 0.294, 17.823], [5.805, 7.726, 14.427], [8.417, 9.128, 15.806], [7.089, 5.939, 19.952], [4.377, 4.194, 17.716], [5.794, 9.727, 12.478], [9.921, 2.356, 19.426], [3.567, 4.275, 13.801], [1.359, 5.946, 14.038], [4.105, 4.348, 15.546], [9.58, 0.339, 15.412], [5.647, 9.118, 16.296], [10.3, 10.187, 13.697]]}, "run_times": ["melt and quench of 2 cells with the learned potential PET-MAD, 64 runs (163 atoms): 3,030 to 8,620 s each on 4 vCPUs (AMD EPYC, Intel Xeon).", "r²SCAN relaxation, 128 runs (163 atoms): 146 to 1,236 s each on 16 vCPUs (AMD EPYC, Intel Xeon).", "HSE06 single point, 4 runs (163 atoms): 432 to 804 s each on 16 vCPUs (AMD EPYC)."]}